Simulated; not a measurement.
{"formula": "BaAgSbSe3", "space_group": "C2/c", "property": "relaxed structure and formation energy", "method": {"name": "r²SCAN+rVV10", "program": "dft"}, "notes": ["A learned potential took the relaxation's first steps, and DFT finished it. No distortion of lower symmetry was looked for, except any that an order of spins or orbitals brings, so the crystal may be unstable against one.", "The values with spin–orbit coupling rest on a further run, with no atom moved. All the others leave it out.", "The hull is built from a list of measured and predicted phases of these elements, in the same method. Most of those were relaxed by a learned potential and then loosely by DFT, which in a few left the potential's cell as it was.", "In our tests the cohesive energies of 22 transition metals missed by 0.4 eV per atom on average, and a compound carries its elements' errors in proportion.", "A label such as Ag1 counts that element's sites, in the structure's order.", "Our list of phases has no other structure of this formula, so none was compared.", "r²SCAN+rVV10 puts Cu's and Ag's filled d levels too high, so such a compound's gap is typically 0.6 to 1.1 eV too narrow, and can close."], "structure": {"cell": {"a": 9.806, "b": 8.183, "c": 17.863, "beta": 101.87}, "sites": [["Ag", "4e", 0, 0.0575, 0.25], ["Ag", "4e", 0, 0.6952, 0.25], ["Ba", "8f", 0.1725, 0.3762, 0.1102], ["Sb", "8f", 0.1735, 0.1509, 0.5782], ["Se", "8f", 0.0216, 0.041, 0.3969], ["Se", "8f", 0.1325, 0.4382, 0.9169], ["Se", "8f", 0.2392, 0.2758, 0.716]], "relaxed_in": "r²SCAN+rVV10", "before_relaxation": {"source": "a guess, made by putting other elements into another crystal's structure, and relaxing or resizing it with learned potentials", "space_group": "C2/c", "cell": {"a": 9.837, "b": 8.382, "c": 17.929, "beta": 100.9}, "sites": [["Ag", "4e", 0, 0.0557, 0.25], ["Ag", "4e", 0, 0.7012, 0.25], ["Ba", "8f", 0.1747, 0.3798, 0.1111], ["Sb", "8f", 0.1735, 0.1442, 0.5791], ["Se", "8f", 0.0201, 0.0475, 0.3959], ["Se", "8f", 0.1326, 0.4366, 0.9175], ["Se", "8f", 0.2389, 0.2731, 0.7156]]}}, "values": {"formation_energy_eV_per_atom": -0.981, "energy_above_hull_meV_per_atom": 6, "cohesive_energy_eV_per_atom": 3.7, "band_gap_eV": 1.29, "gap_is_direct": false, "least_direct_gap_eV": 1.31, "density_g_per_cm3": 5.72, "volume_Å3_per_atom": 29.22, "magnetic_order": "none", "formation_energy_with_spin_orbit_eV_per_atom": -0.978, "band_gap_with_spin_orbit_eV": 1.27, "least_direct_gap_with_spin_orbit_eV": 1.29, "dimensions_of_bonding": 3, "is_polar": false, "nearest_neighbours_Å": {"Ag–Se": 2.55, "Sb–Se": 2.57, "Ba–Se": 3.29}, "neighbours": {"Ag1": "4 Se (2 at 2.59 and 2 at 2.85 Å) and 1 Ag at 2.96 Å [AgSe₄, with angles of 86, 97, 123 and 174°]", "Ag2": "4 Se (2 at 2.55 and 2 at 3.19 Å, the nearest two 169° apart) and 1 Ag at 2.96 Å [AgSe₄, with angles of 92, 140 and 169°]", "Ba": "7 Se at 3.29 to 3.43 Å", "Sb": "4 Se (3 at 2.57 to 2.62 and 1 at 3.40 Å) [SbSe₃ trigonal pyramid; 2 more Se at 3.83 to 3.87 Å]", "Se1": "2 Sb at 2.58 and 3.40 Å, 1 Ag at 2.59 Å and 2 Ba at 3.31 and 3.33 Å", "Se2": "1 Sb at 2.57 Å, 1 Ag at 3.19 Å and 3 Ba (2 at 3.30 and 1 at 3.43 Å)", "Se3": "2 Ag at 2.55 and 2.85 Å, 1 Sb at 2.62 Å and 2 Ba at 3.29 and 3.41 Å"}, "shortest_distances_of_other_pairs_Å": {"Sb–Sb": 3.79, "Ba–Sb": 3.91, "Ag–Ba": 3.93}, "lowest_mixture_of_other_formulas": [{"formula": "BaSb2Se4", "space_group": "P2_1/c", "share_of_atoms": 0.583, "formation_energy_eV_per_atom": -0.944, "structure_is_from": "the Materials Project"}, {"formula": "BaAg2Se2", "space_group": "Pnma", "share_of_atoms": 0.417, "formation_energy_eV_per_atom": -1.047, "structure_is_by_analogy": true}], "energy_above_that_mixture_meV_per_atom": 6}, "notes_on_the_results": {"notes": ["Through its 4 Se, Ag1 shares edges with 4 Ba, and corners with 2 Ag (Ag–Se–Ag 137°) and 6 Sb. Through its 4 Se, Ag2 shares edges with 4 Ba, and corners with 2 Ag (Ag–Se–Ag 137°), 2 Ba and 4 Sb. Through its 7 Se, Ba shares edges with 4 Ag, 2 Ba and 2 Sb, and corners with 1 Ag, 6 Ba and 5 Sb. Through its 4 Se, Sb shares edges with 2 Ba and 1 Sb, and corners with 5 Ag and 5 Ba.", "The formation energy is relative to fcc Ag, bcc Ba, rhombohedral Sb and trigonal Se.", "The relaxed crystal is itself among the listed phases, one built by analogy with a form of BaAgSbS₃.", "No moments survive from a start with parallel spins.", "The band gap is indirect, from the zone-boundary point k = (1, 0, −0.5) to the zone-boundary point k = (0.5, 0.5, −0.5). The least direct gap lies at a point near k = (0.97, 0, −0.42). Here k is in the reciprocal axes of the conventional cell."], "on_the_method": {"known_error": "On compounds with a large volume per atom in our tests, it missed measured formation enthalpies by 0.06 eV per atom and volumes by 1.7% on average. Its competing phases and elements may have used any of our builds. Put on one zero, their energies agreed within 0.13 meV per atom in nine of ten, but about one magnetic run in fifty ended in another state."}}, "run_times": {"relaxation_and_ground_state": ["The learned potential PET-MAD, first guess at the structure, which DFT may not use (24 atoms): 10 s on 4 vCPUs (AMD EPYC).", "r²SCAN+rVV10 single point, 2 runs (24 atoms): 13 s (15 k-points, spin-polarised) and 20 s (64 k-points) on 16 vCPUs (AMD EPYC).", "r²SCAN+rVV10 single point (24 atoms, 9 k-points): 18 s on 4 vCPUs (AMD EPYC).", "r²SCAN+rVV10 relaxation (24 atoms, 15 k-points, 7 steps): 22 s on 16 vCPUs (AMD EPYC).", "r²SCAN+rVV10 single point with band energies, 4 runs (24 atoms, 15 k-points): from 28 s (bands at 40 k-points) to 43 s (bands at 68 k-points) on 16 vCPUs (AMD EPYC), summing to 2.2 min.", "r²SCAN+rVV10+SOC single point with band energies (24 atoms, 9 k-points, bands at 13 k-points): 66 s on 16 vCPUs (AMD EPYC).", "Together these used 70 vCPU-minutes."]}}